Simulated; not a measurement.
{"title": "SiH₂Cl* → SiHCl* + H*, at the two atoms of one dimer (Ge–SiH₂Cl and Ge–Cl) on Ge(001)-2×1", "sort": "decomposition of an adsorbed fragment", "process": "epitaxy on Ge from the vapour, or its doping, pretreatment or contamination", "equation": "SiH₂Cl* → SiHCl* + H*", "surface": "Ge(001)-2×1: rows of dimers, eight to a cell. It is clean but for the reacting site. The site is the two atoms of one dimer (Ge and Ge), of which the first bears SiH₂Cl and the second Cl. In the equation, * marks a group on the surface.", "series": [{"series": "decomposition of an adsorbed fragment, as the crystal changes (reaction: SiH₂Cl* → SiHCl* + H*; face: (001)-2×1; cover of the other sites: none; site: the two atoms of one dimer; other atom's group: Cl)", "what_changes": "the crystal", "here": "Ge, at the two atoms of one dimer (Ge–SiH₂Cl and Ge–Cl)"}, {"series": "decomposition of an adsorbed fragment, as the reaction changes (crystal: Ge; face: (001)-2×1; cover of the other sites: none; site: the two atoms of one dimer; other atom's group: Cl)", "what_changes": "the reaction", "here": "SiH₂Cl* → SiHCl* + H*, at the two atoms of one dimer (Ge–SiH₂Cl and Ge–Cl)"}, {"series": "decomposition of an adsorbed fragment, as the site changes (reaction: SiH₂Cl* → SiHCl* + H*; crystal: Ge; face: (001)-2×1; cover of the other sites: none; other atom's group: Cl)", "what_changes": "the site", "here": "at the two atoms of one dimer (Ge–SiH₂Cl and Ge–Cl)"}, {"series": "decomposition of an adsorbed fragment, as the site's atoms change (reaction: SiH₂Cl* → SiHCl* + H*; crystal: Ge; face: (001)-2×1; cover of the other sites: none; site: the two atoms of one dimer; other atom's group: Cl)", "what_changes": "the site's atoms", "here": "at the two atoms of one dimer (Ge–SiH₂Cl and Ge–Cl)"}, {"series": "decomposition of an adsorbed fragment, as the strain changes (reaction: SiH₂Cl* → SiHCl* + H*; crystal: Ge; face: (001)-2×1; cover of the other sites: none; other atom's group: Cl; at the two atoms of one dimer (Ge–SiH₂Cl and Ge–Cl))", "what_changes": "the strain", "here": "none"}], "method": {"slab": "The slab has 7 atomic layers, and was built at the bulk's r²SCAN+rVV10 lattice constants. Its lowest two layers are held, as is the underside's ending of H. The top's reconstruction and cover were chosen, and weren't tested against others. For this record DFT relaxed all but the 64 held atoms of the slab's 149 (Ge₁₁₂SiH₃₄Cl₂), in a periodic cell of 16.00 by 16.00 Å at 90° (2.56 nm²) that is 25 Å high.", "dft": "Plane-wave PAW DFT in our DFT code, with a cutoff of 510 eV (around which the plane waves fade out), the single k-point (0.25, 0.25), Gaussian smearing of 0.02 eV and a dipole correction. Structures were converged on r²SCAN+rVV10's own forces, to 0.03 eV/Å unless a doubt says otherwise, by our optimiser, in which a learned potential only chooses the next point. Each energy is then a single point with a search for lower electronic states, magnetic ones included. The values in HSE06-D3(BJ), rev-vdW-DF2 and RPBE are such single points on r²SCAN+rVV10's structures, and not those methods' own minima or saddles. RPBE has no dispersion term, so can put a state that dispersion binds, as it does a large adsorbed molecule, far too high. The values on a finer k-mesh are single points on the same structures.", "search": "Paths were searched with the potential PET-MAD (PET-MAD-S 1.6, learned from r²SCAN without spin), with D3(BJ) added. From 7 choices of reacting atoms it relaxed 111 poses with the bonds half made, tried to climb from 16 of them to saddles, and drove the bonds from 26 other starts, and found 14 paths, repeats included. The choices were of these sorts: the group's H moves to a surface Ge atom that is two bonds from its site, and its Si atom bonds to a surface Ge atom that is bonded to its site; the group's H moves to a surface Ge atom that is two bonds from its site, and its Si atom bonds to a surface Ge atom that is two bonds from its site; the group's H moves to a surface Ge atom that is three or more bonds from its site, and its Si atom bonds to a surface Ge atom that is bonded to its site; the group's H moves to a surface Ge atom that is three or more bonds from its site, and its Si atom bonds to a surface Ge atom that is two bonds from its site. 3 of the lowest paths were then tried in DFT. The record gives one that runs downhill from the gas if there is one, and otherwise the lowest, preferring those without side reactions. Each saddle has a negative curvature in DFT, and was followed down on both sides. A lower path, or another reaction altogether, may exist.", "zero_point_terms": "They are harmonic, from the vibrations of 13 atoms at and around the reacting bonds, with all the others held. Each is for r²SCAN+rVV10's own states, and needn't suit a method whose value is between others.", "warnings": "The optimiser's points go through the program's interface for dynamics, which can warn of a trajectory's energy whenever the search jumps to an unrelated structure. A real change of electronic state at a given structure shows against its single point, and is then listed as a doubt."}, "known_errors": ["This sort of step missed our check against measurements. Against a barrier that we estimated from the measured lifetime of SiH₃ on Si(001) and an assumed prefactor, with zero-point terms added and the lowest of our mechanisms, r²SCAN+rVV10 was 0.34 eV too low (36% of its size). On the same structures the error was 0.34 eV (37%) in HSE06-D3(BJ), 0.53 eV (56%) in rev-vdW-DF2, 0.40 eV (43%) in RPBE.", "In 94 random steps of this kind, a second search with two to four times the tries found a path more than 0.1 eV lower, or one with no barrier, in 6, where barriers averaged 1.0 eV. Six slower ones hadn't ended, and neither search can find a mechanism that wasn't among its routes.", "On our structures, mostly of non-metals, VASP's single points repeated 133 of r²SCAN+rVV10's barriers to 0.008 eV on average (1% of their mean size), and 159 reaction energies to 0.012 eV (1%). A finer k-mesh moved such values by under 0.01 eV on average (under 1%), and by 0.17 eV at most.", "Energies are electronic ones, extrapolated to no smearing, with no zero-point, thermal or entropy terms and no spin–orbit coupling. They hold for this slab and coverage, and the slab's size wasn't varied for this case."], "doubts": ["Some of these results are doubtful; see the notes after them."], "reacting_bonds": {"site_and_mechanism": "the group's H moves to a surface Ge atom that is three or more bonds from its site, and its Si atom bonds to a surface Ge atom that is two bonds from its site", "bonds_to_form": ["H149–Ge10", "Si146–Ge7"], "bonds_to_break": ["Si146–H149"]}, "outcome": "Two saddles were found on the path.", "values": [{"quantity": "barrier", "definition": "The energy of saddle 1 less that of the surface before the step. It's the path's largest rise from a minimum to a later saddle. The path itself starts 0.04 eV above the latter, and no barrier between those two was calculated.", "eV": {"r²SCAN+rVV10": 1.32, "HSE06-D3(BJ)": 1.44, "rev-vdW-DF2": 1.16, "RPBE": 1.28, "r²SCAN+rVV10 on a finer k-mesh": 1.32}, "agreement": "The slab's 3 methods with dispersion span 0.28 eV, or 21% of r²SCAN+rVV10's value.", "zero_point_term_to_add_eV": {"r²SCAN+rVV10": -0.08}}, {"quantity": "reverse barrier", "definition": "The energy of saddle 1 less that of the path's end. It's the largest such rise on the way back from the path's end.", "eV": {"r²SCAN+rVV10": 1.01, "HSE06-D3(BJ)": 0.94, "rev-vdW-DF2": 0.5, "RPBE": 0.65, "r²SCAN+rVV10 on a finer k-mesh": 1.02}, "agreement": "The slab's 3 methods with dispersion span 0.51 eV, or 50% of r²SCAN+rVV10's value.", "zero_point_term_to_add_eV": {"r²SCAN+rVV10": -0.07}}, {"quantity": "reaction energy", "definition": "The energy of the path's end less that of the surface before the step. It's negative where the step releases energy. The product is the minimum in which this path ends, relaxed again from a start with unpaired spins, and may not be the lowest.", "eV": {"r²SCAN+rVV10": 0.3, "HSE06-D3(BJ)": 0.5, "rev-vdW-DF2": 0.66, "RPBE": 0.64, "r²SCAN+rVV10 on a finer k-mesh": 0.3}, "agreement": "The slab's 3 methods with dispersion agree on the sign, and span 0.36 eV, or 120% of r²SCAN+rVV10's value. RPBE, without dispersion, has the same sign as r²SCAN+rVV10.", "zero_point_term_to_add_eV": {"r²SCAN+rVV10": -0.01}}, {"quantity": "reaction energy to the lowest product found", "definition": "The same equation's energy, to the lowest product of a separate search over sites and conformers, which was built by rule and relaxed by DFT. No path to that product was calculated. This case's series take this value. Its route or site, before it relaxed: the group's Si atom bridges to a Ge atom of the next dimer along the row, and what it loses takes that dimer's other atom. In it Ge15 is bonded to Si146, Ge27, Ge16 and Ge31; Ge16 is bonded to H148, Ge28, Ge32 and Ge15; Si146 is bonded to H149, Cl147, Ge11 and Ge15; H148 is bonded to Ge16.", "eV": {"r²SCAN+rVV10": -0.22, "HSE06-D3(BJ)": -0.14, "rev-vdW-DF2": -0.03, "RPBE": -0.07, "r²SCAN+rVV10 on a finer k-mesh": -0.22}, "agreement": "The slab's 3 methods with dispersion agree on the sign, and span 0.19 eV, or 86% of r²SCAN+rVV10's value. RPBE, without dispersion, has the same sign as r²SCAN+rVV10."}], "rate_constants": {"about": "log₁₀ of rates in s⁻¹ over one saddle at one site, by harmonic transition-state theory. Each takes its method's energies, and r²SCAN+rVV10's quantum vibrations of the atoms that the zero-point terms cover, with those under 50 cm⁻¹ raised to that. The spread is that of the methods with dispersion. It isn't the whole error, since tunnelling, other paths, anharmonic motion and the other atoms' entropy are left out. None is given where a barrier is too low for the theory, or from a molecule that the method binds by under 3kT. They haven't been checked against measurements, and aren't rates of growth or etching.", "tables": [{"of": "From the surface before the step over saddle 1.", "rates": [{"celsius": 300, "log10_per_second": {"r²SCAN+rVV10": 1.6, "HSE06-D3(BJ)": 0.6, "rev-vdW-DF2": 3.0, "RPBE": 1.9}, "spread_in_decades": 2.4}, {"celsius": 400, "log10_per_second": {"r²SCAN+rVV10": 3.3, "HSE06-D3(BJ)": 2.4, "rev-vdW-DF2": 4.5, "RPBE": 3.6}, "spread_in_decades": 2.1}, {"celsius": 500, "log10_per_second": {"r²SCAN+rVV10": 4.5, "HSE06-D3(BJ)": 3.7, "rev-vdW-DF2": 5.5, "RPBE": 4.8}, "spread_in_decades": 1.8}]}, {"of": "Backwards from the path's end over saddle 1.", "rates": [{"celsius": 300, "log10_per_second": {"r²SCAN+rVV10": 5.1, "HSE06-D3(BJ)": 5.7, "rev-vdW-DF2": 9.6, "RPBE": 8.4}, "spread_in_decades": 4.5}, {"celsius": 400, "log10_per_second": {"r²SCAN+rVV10": 6.4, "HSE06-D3(BJ)": 6.9, "rev-vdW-DF2": 10.3, "RPBE": 9.2}, "spread_in_decades": 3.9}, {"celsius": 500, "log10_per_second": {"r²SCAN+rVV10": 7.4, "HSE06-D3(BJ)": 7.8, "rev-vdW-DF2": 10.7, "RPBE": 9.8}, "spread_in_decades": 3.3}]}]}, "notes": ["The search met a form of the surface 0.04 eV below the one that it began from, and energies count from the lower. A state that doesn't share that form may be too high by about as much.", "Where two minima follow each other on the path, the saddle between them wasn't located. They can differ in conformation or in bonding."], "states": {"about": "All of these are r²SCAN+rVV10's, unless a key names another method. An atom's number is its place in the cell, and a bonded neighbour is any atom within about 1.3 times the sum of the covalent radii, which at a saddle can be a mere contact. Energies count from the surface before the step, with any arriving gas far away. An imaginary wavenumber is from DFT's curvature along a direction that the optimiser's model gave, so its size is a lower limit. Stiff vibrations are the harmonic ones above 1300 cm⁻¹, of the atoms around the reacting bonds alone. Bader's charges are left out where their basins were doubtful, and on a slab with covalent bonds between like atoms, where their signs can mislead. Löwdin's are on another scale, and are too positive by the electrons that their orbitals miss, as their mean shows. Atoms' moments are Hirshfeld's. A slab's gap and edges are those of the whole thin slab at its k-points, surface states and underside included, so they aren't the material's own. Those points omit Γ, so they can overstate even the slab's gap, and serve only to compare states. The dipole is the whole cell's, and is positive where its positive end is on top.", "in_order": [{"state": "the surface before the step", "is": "a minimum", "energy_eV": 0.0, "lengths_Å": {"H149–Ge10": 6.41, "Si146–Ge7": 4.93, "Si146–H149": 1.48}, "stiff_vibrations_per_cm": [2216, 2234], "bonded_neighbours_Å": {"Ge7": "Ge19 2.44, Ge23 2.44, Ge8 2.52", "Ge10": "Ge22 2.44, Ge26 2.44, Ge9 2.54", "Si146": "H149 1.48, H148 1.48, Cl147 2.08, Ge11 2.37", "H149": "Si146 1.48"}, "loewdin_charges_e": {"Ge7": 0.2, "Ge10": 0.21, "Si146": 0.67, "H149": -0.06, "mean of all atoms": 0.03}, "gap_eV": {"r²SCAN+rVV10": 0.77, "HSE06-D3(BJ)": 1.13}, "band_edges_from_the_vacuum_eV": {"r²SCAN+rVV10": {"highest_filled": -5.26, "lowest_empty": -4.48}, "HSE06-D3(BJ)": {"highest_filled": -5.37, "lowest_empty": -4.24}}, "dipole_e_Å": -0.26}, {"state": "the path's start", "is": "a minimum", "energy_eV": 0.04, "lengths_Å": {"H149–Ge10": 4.09, "Si146–Ge7": 4.55, "Si146–H149": 1.49}}, {"state": "saddle 1", "is": "a saddle", "energy_eV": 1.32, "lengths_Å": {"H149–Ge10": 1.62, "Si146–Ge7": 5.01, "Si146–H149": 1.93}, "angles_deg": {"Si146–H149–Ge10": 116, "H149–Si146–Ge7": 125}, "imaginary_wavenumber_per_cm": 391, "stiff_vibrations_per_cm": [1675, 2172], "bonded_neighbours_Å": {"Ge7": "Ge19 2.44, Ge23 2.45, Ge8 2.53", "Ge10": "H149 1.62, Ge26 2.46, Ge22 2.46, Ge9 2.85", "Si146": "H148 1.49, Cl147 2.06, Ge11 2.45", "H149": "Ge10 1.62"}, "loewdin_charges_e": {"Ge7": 0.21, "Ge10": 0.06, "Si146": 0.61, "H149": -0.02, "mean of all atoms": 0.03}, "gap_eV": {"r²SCAN+rVV10": 0.53, "HSE06-D3(BJ)": 0.8}, "dipole_e_Å": -0.24}, {"state": "intermediate 1", "is": "a minimum", "energy_eV": 0.37, "lengths_Å": {"H149–Ge10": 1.54, "Si146–Ge7": 4.82, "Si146–H149": 3.05}, "other_bonds_since_the_reactants": "Ge10–Si146 formed, and Ge9–Ge10 parted"}, {"state": "intermediate 2", "is": "a minimum", "energy_eV": 0.86, "lengths_Å": {"H149–Ge10": 1.55, "Si146–Ge7": 3.5, "Si146–H149": 3.97}, "other_bonds_since_the_reactants": "Ge23–Si146 formed"}, {"state": "saddle 2", "is": "a saddle", "energy_eV": 1.03, "lengths_Å": {"H149–Ge10": 1.55, "Si146–Ge7": 2.83, "Si146–H149": 4.36}, "angles_deg": {"Si146–H149–Ge10": 111, "H149–Si146–Ge7": 135}, "imaginary_wavenumber_per_cm": 76, "stiff_vibrations_per_cm": [2012, 2194], "bonded_neighbours_Å": {"Ge7": "Ge19 2.46, Ge8 2.56, Ge23 2.57, Si146 2.83", "Ge10": "H149 1.55, Ge26 2.46, Ge22 2.46, Ge9 2.59", "Si146": "H148 1.48, Cl147 2.05, Ge11 2.34, Ge23 2.60, Ge7 2.83", "H149": "Ge10 1.55"}, "loewdin_charges_e": {"Ge7": 0.15, "Ge10": 0.05, "Si146": 0.6, "H149": -0.03, "mean of all atoms": 0.03}, "gap_eV": {"r²SCAN+rVV10": 0.4, "HSE06-D3(BJ)": 0.68}, "dipole_e_Å": -0.36, "other_bonds_since_the_reactants": "Ge23–Si146 formed"}, {"state": "the path's end", "is": "a minimum", "energy_eV": 0.3, "lengths_Å": {"H149–Ge10": 1.54, "Si146–Ge7": 2.44, "Si146–H149": 4.58}, "stiff_vibrations_per_cm": [2043, 2146], "bonded_neighbours_Å": {"Ge7": "Si146 2.44, Ge23 2.46, Ge8 2.51, Ge19 2.52", "Ge10": "H149 1.54, Ge26 2.46, Ge22 2.46, Ge9 2.52", "Si146": "H148 1.49, Cl147 2.06, Ge7 2.44, Ge11 2.45", "H149": "Ge10 1.54"}, "loewdin_charges_e": {"Ge7": -0.03, "Ge10": 0.09, "Si146": 0.57, "H149": -0.01, "mean of all atoms": 0.03}, "moments_muB": {"cell": 0.0, "Ge8": 0.53, "Ge9": -0.52}, "gap_eV": {"r²SCAN+rVV10": 0.59, "HSE06-D3(BJ)": 0.9}, "dipole_e_Å": -0.42}]}, "structures": {"about": "Positions in Å of the reacting groups and the atoms that hold them, with the vacuum along +z. The slab is periodic in its plane, so two bonded atoms may be printed a cell apart. The minima and saddles are r²SCAN+rVV10's.", "the path's start": "Ge7 9.03 3.98 14.97; Ge8 11.43 4.02 15.78; Ge9 0.62 8.00 15.75; Ge10 3.02 8.00 14.92; Ge11 8.80 7.97 15.29; Ge19 8.09 1.87 14.15; Ge22 3.92 5.87 14.13; Ge23 8.11 6.01 13.99; Ge26 3.91 10.13 14.14; Si146 7.80 7.62 17.41; Cl147 8.08 5.63 17.91; H148 8.36 8.44 18.51; H149 6.33 7.84 17.32", "saddle 1": "Ge7 9.00 3.97 14.94; Ge8 11.38 4.00 15.78; Ge9 0.89 8.00 15.76; Ge10 3.70 8.00 15.23; Ge11 8.45 8.00 15.29; Ge19 8.08 1.87 14.13; Ge22 3.99 5.84 14.10; Ge23 8.08 6.00 13.94; Ge26 3.98 10.16 14.09; Si146 6.38 7.90 16.60; Cl147 6.30 6.06 17.53; H148 6.29 8.96 17.65; H149 4.46 8.02 16.66", "saddle 2": "Ge7 9.04 4.11 14.95; Ge8 11.46 4.03 15.78; Ge9 0.65 8.00 15.83; Ge10 3.20 8.02 15.37; Ge11 8.87 8.11 15.27; Ge19 8.08 2.01 14.10; Ge22 3.86 5.97 14.18; Ge23 8.11 6.19 13.77; Ge26 3.85 10.06 14.17; Si146 7.91 6.28 16.36; Cl147 8.76 5.52 18.07; H148 6.44 6.16 16.48; H149 3.93 8.01 16.74", "the path's end": "Ge7 8.81 4.26 15.35; Ge8 11.32 4.02 15.34; Ge9 0.85 8.00 15.37; Ge10 3.37 8.00 15.30; Ge11 8.78 7.77 15.35; Ge19 8.04 2.13 14.25; Ge22 3.93 5.90 14.14; Ge23 8.18 6.01 13.75; Ge26 3.88 10.10 14.14; Si146 7.97 6.01 16.84; Cl147 8.37 6.02 18.86; H148 6.49 6.01 16.68; H149 3.84 8.00 16.76"}, "notes_on_the_results": {"doubts": ["A further relaxation, which began with an unpaired electron on each lone dangling bond, lowered the path's end by 0.23 eV in r²SCAN+rVV10, and the values use that form. The way to it wasn't calculated, and any other state with two such bonds may be too high by about as much.", "Intermediate 2 lies 0.49 eV above intermediate 1. No path up to it was converged, so a higher saddle may lie there.", "By intermediate 1, Ge9–Ge10 parted too. The equation doesn't show that, and the energies include it."]}, "run_times": ["relaxations with the learned potential PET-MAD and D3(BJ) (149 atoms): 42 s on 8 vCPUs (Intel Xeon).", "r²SCAN+rVV10 relaxation in our DFT code, with the learned potential PET-MAD choosing the steps, 18 runs (149 to 151 atoms): 108 to 1,523 s each on 16 vCPUs (AMD EPYC, Intel Xeon).", "r²SCAN+rVV10 single point in our DFT code, with a search for lower electronic states, 22 runs (149 atoms): 204 to 1,480 s each on 16 vCPUs (AMD EPYC, Intel Xeon).", "search for the step's paths with the learned potential PET-MAD and D3(BJ) (149 atoms): 7,347 s on 16 vCPUs (AMD EPYC).", "r²SCAN+rVV10 search for saddles and their ends in our DFT code, with the learned potential PET-MAD choosing the steps (149 atoms): 7,706 s on 16 vCPUs (AMD EPYC).", "rev-vdW-DF2 single point in our DFT code, with a search for lower electronic states, 2 runs (149 atoms): 154 to 170 s each on 16 vCPUs (AMD EPYC, Intel Xeon).", "RPBE single point in our DFT code, with a search for lower electronic states, 2 runs (149 atoms): 158 to 185 s each on 16 vCPUs (AMD EPYC).", "HSE06-D3(BJ) single point in our DFT code, with a search for lower electronic states, 2 runs (149 atoms): 38 to 41 s each on one H100.", "r²SCAN+rVV10 single point in our DFT code, with a search for lower electronic states, 2 runs (149 atoms): 379 to 954 s each on 60 vCPUs (AMD EPYC).", "rev-vdW-DF2 single points on 3 structures in our DFT code, with a search for lower electronic states (149 atoms): 1,307 s on 16 vCPUs (Intel Xeon).", "RPBE single points on 3 structures in our DFT code, with a search for lower electronic states (149 atoms): 799 s on 16 vCPUs (AMD EPYC).", "HSE06-D3(BJ) single points on 3 structures in our DFT code, with a search for lower electronic states (149 atoms): 4,445 s on 32 vCPUs (Intel Xeon).", "r²SCAN+rVV10 single points on 3 structures in our DFT code, with a search for lower electronic states (149 atoms): 2,080 s on 60 vCPUs (Intel Xeon).", "r²SCAN+rVV10 force constants by finite differences in our DFT code, 4 runs (149 atoms): 1,856 to 8,750 s each on 16 vCPUs (AMD EPYC, Intel Xeon).", "search for the lowest product with the learned potential PET-MAD and D3(BJ) (149 atoms): 626 s on 16 vCPUs (AMD EPYC)."]}